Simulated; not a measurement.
{"formula": "AgAu2AlTe4", "space_group": "I-42m", "property": "Mössbauer parameters", "of": {"nucleus": "197Au"}, "method": {"name": "r²SCAN+rVV10", "program": "dft", "known_error": "Those of linear gold(I) were 11 to 38% too small, and those of square-planar gold(III) up to 1.9 mm/s off, most of all where the measured one is near zero."}, "notes": ["Spin–orbit coupling is left out, which can move the gradients at and beside Au and Te. In our tests it moved some heavy elements' by next to nothing, and Bi's in Bi₂Se₃ by over half."], "structure": {"cell": {"a": 6.174, "c": 12.52}, "sites": [["Ag", "2a", 0, 0, 0], ["Au", "4d", 0, 0.5, 0.25], ["Al", "2b", 0, 0, 0.5], ["Te", "8i", 0.2433, 0.2433, 0.376]], "relaxed_in": "r²SCAN+rVV10", "starting_structure": "a calculated one from the Alexandria database"}, "values": {"sites": {"Au": {"isomer_shift_mm_per_s": null, "quadrupole_splitting_mm_per_s": -0.22, "Vzz_1e21_V_per_m2": -2.12, "asymmetry": 0, "Vzz_axis": "along c"}}}, "ground_state": {"method": "r²SCAN+rVV10", "program": "dft", "energy_above_hull_meV_per_atom": 117, "magnetic_order": "none"}, "notes_on_the_results": {"notes": ["The parameters are for atoms at rest. Velocities are for the γ ray of 77.3 keV. The splitting has the sign of eQVzz, for the ground level's tabulated quadrupole moment Q of +547 mb (Stone, IAEA, INDC(NDS)-0833, 2021).", "At Au the isomer shift comes out as +0.48 mm/s.", "By Löwdin's projections in the DFT code, Au's d orbitals hold 9.71 electrons, and dxy + dx²−y² − (dxz + dyz)/2 − dz² is +0.03, with z along the axis of Vzz. These counts move charge from anions to cations, so they compare only between sites with like neighbours, and to about 0.03 electron. A positive imbalance makes Vzz more positive, but uneven p orbitals, which aren't counted, often outweigh it.", "The isomer shift is against a source in Pt, from the density at the nucleus by a straight line that is fitted to the measured shifts of 12 sites. It misses those by nearly a fifth of their range, so the shift isn't given as a value."]}, "run_times": {"this_property": ["r²SCAN+rVV10 single point with electric field gradients (8 atoms, 2,025 k-points): 84 s on 4 vCPUs (Intel Xeon).", "r²SCAN+rVV10 single point with electric field gradients on a coarser k-mesh as a check (8 atoms, 864 k-points): 91 s on 4 vCPUs (Intel Xeon).", "r²SCAN+rVV10 single point (8 atoms, 392 k-points): 44 s on 4 vCPUs (AMD EPYC).", "Together these used 15 vCPU-minutes."]}}